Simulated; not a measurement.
{"formula": "MgTi2O2(PO4)2", "space_group": "Fdd2", "property": "orbital make-up of the electronic states", "method": {"name": "r²SCAN, with Löwdin's projections of the states", "program": "our DFT code", "known_error": "In our tests on 61 crystals, our DFT code and VASP agreed within 0.05 eV on a centre and 1 point on a share nine times in ten, but another choice of orbitals often changes a share by 10 to 60% of itself, and typically moves a centre by 0.1 eV, or by 0.3 for an early metal's d and 0.7 for a metal's p."}, "notes": ["Our DFT code projects the states on free atoms' orbitals, made orthogonal by Löwdin's method, and our own script averages over energy, so counts and shares are approximate.", "A shell's centre is the mean energy of the middle 80% of its filled states, over all its element's atoms, and its marks are the means around their 10% and 90% points. Its count includes its share of the bonds, so a formally empty shell has one too.", "What a shell has below the lowest energy that is counted, as in the 2s bands of N, O and F, is left out, so its count can be short.", "Energies are from the valence-band top, and states are counted down to −12 eV. A shell may have gaps between its marks, so its centre is a mean and needn't be a level. Weight in a distant band can pull a mark far out, and the centre too.", "The shares of the highest filled and the lowest empty state are means over any states that are degenerate with them. Those within 0.3 eV can differ, since a flatter band nearby can outweigh that state.", "The rest of the states lies in shells that aren't named, such as most elements' outer s, or in no orbital, as between the atoms. Most metals' empty p shells aren't projected on, so their neighbours' counts and shares take in part of that weight.", "The remaining notes are on the crystal's structure and ground state.", "In a wide-gap oxide of Ti, V, Nb, Ta, Mo or W, the gap in r²SCAN is typically 0 to 15% below the measured edge of absorption, by our tests."], "caution": "The crystal's structure or ground state is in some doubt; see the notes after the results.", "values": {"filled_shells": {"Ti 3d": {"electrons_per_atom": 2.0, "centre_eV": -3.19, "lower_mark_eV": -6.1, "upper_mark_eV": -1.1}, "P 3p": {"electrons_per_atom": 1.0, "centre_eV": -5.19, "lower_mark_eV": -6.2, "upper_mark_eV": -2.2}, "O 2p": {"electrons_per_atom": 5.0, "centre_eV": -2.71, "lower_mark_eV": -6.1, "upper_mark_eV": -0.5}}, "shares_within_0.3_eV_of_the_valence_band_top_percent": {"O 2p": 96, "Ti 3d": 2, "the rest": 1}, "shares_within_0.3_eV_of_the_conduction_band_bottom_percent": {"Ti 3d": 87, "O 2p": 10, "P 3p": 1, "the rest": 3}, "shares_of_the_highest_filled_state_percent": {"O 2p": 97, "Ti 3d": 2, "the rest": 1}, "shares_of_the_lowest_empty_state_percent": {"Ti 3d": 90, "O 2p": 7, "P 3p": 1, "the rest": 2}}, "structure": {"cell": {"a": 10.992, "b": 17.492, "c": 7.373}, "sites": [["Mg", "8a", 0, 0, 0], ["Ti", "16b", 0.1217, 0.1588, 0.5878], ["P", "16b", 0.0113, 0.188, 0.0008], ["O", "16b", 0.0105, 0.1019, 0.4744], ["O", "16b", 0.0191, 0.3863, 0.6044], ["O", "16b", 0.0278, 0.166, 0.8011], ["O", "16b", 0.1052, 0.2583, 0.4963], ["O", "16b", 0.1151, 0.2325, 0.0789]], "relaxed_in": "r²SCAN", "starting_structure": "a calculated one from the Alexandria database"}, "ground_state": {"method": "r²SCAN", "program": "our DFT code", "energy_above_hull_meV_per_atom": 91, "magnetic_order": "none"}, "notes_on_the_results": {"notes": ["The remaining notes are on the crystal's structure and ground state.", "The crystal lies 91 meV per atom above another structure of this formula, one from the Materials Project in space group P2_1/c."]}, "run_times": {"this_property": ["Our DFT code, r²SCAN single point with density of states (30 atoms, 5×5×5 k-mesh, 10×10×10 k-mesh for the density of states): 1.9 min on 16 vCPUs (AMD EPYC)."]}}